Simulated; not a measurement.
{"formula": "KMgCl3", "space_group": "Pm-3m", "property": "refractive index and optical absorption", "method": {"name": "r²SCAN by independent particles, moved to HSE06's gap, without excitons, local fields, phonons or spin–orbit coupling", "program": "dft", "known_error": "In our tests on 54 crystals with direct gaps over 1.2 eV, it missed the refractive index measured below the gap by 3% on average, while Abbe numbers were about a quarter too high, and absorption near the edge was often only half the measured."}, "notes": ["The onsets rest on HSE06's gap, which is too narrow in such halides, and leave out excitons, which lower a real edge and so take back part of that error. In our tests on five, that gap lay from 1.5 eV under the measured edge of absorption to 0.3 above it.", "The remaining notes are on the crystal's structure and ground state.", "The gap of a halide in r²SCAN is typically 25 to 35% too narrow, by our tests."], "caution": "The crystal's structure or ground state is in some doubt; see the notes after the results.", "values": {"refractive_index_at_long_wavelengths": 1.66, "electronic_permittivity": 2.75, "refractive_index_at_589_nm": 1.68, "abbe_number": 50, "onset_of_direct_absorption_at_1_per_μm_eV": 6.31, "onset_above_band_gap_eV": 0.48, "onset_of_direct_absorption_at_10_per_μm_eV": 7.41, "direct_absorption_at_589_nm_per_μm": 0, "efficiency_of_an_ideal_solar_cell_0.5_μm_thick_by_direct_absorption_percent": 0.0}, "structure": {"cell": {"a": 4.967}, "sites": [["K", "1a", 0, 0, 0], ["Mg", "1b", 0.5, 0.5, 0.5], ["Cl", "3c", 0, 0.5, 0.5]], "relaxed_in": "r²SCAN", "starting_structure": "a calculated one from the Materials Cloud three-dimensional crystals database, as copied in the data set Massive Atomic Diversity"}, "ground_state": {"method": "r²SCAN", "program": "dft", "energy_above_hull_meV_per_atom": 21, "magnetic_order": "none"}, "notes_on_the_results": {"notes": ["Every transition is moved up by 0.53 eV, which makes the least direct gap 6.28 eV, as in HSE06. The band gap in HSE06 is 5.83 eV, and without phonons nothing is absorbed between the two.", "The transition across r²SCAN's least direct gap, at Γ, is allowed: its Kane energy 2|p|²/m is 5.99 eV, as a mean over polarisations. That is summed over the 3 transitions within about 0.03 eV of the lowest.", "Up to 13 eV, the mean ε₂, smoothed by 0.1 eV, has peaks of 6.7 at 9.8 eV and 3.8 at 11.7 eV.", "The remaining notes are on the crystal's structure and ground state.", "The crystal lies 21 meV per atom above another structure of this formula, one from Alexandria in space group Pnma."]}, "run_times": {"this_property": ["HSE06 single point with band energies (5 atoms, 54 k-points, bands at 1 k-point): 6 s on 16 vCPUs (AMD EPYC).", "r²SCAN single point with independent-particle optics (5 atoms, 128 k-points, 45 bands, k·p interpolation between the k-points): 15 s on 4 vCPUs (AMD EPYC).", "r²SCAN single point with independent-particle optics (5 atoms, 128 k-points, 1 k-point for the optics, 15 empty bands): 5 s on 4 vCPUs (AMD EPYC).", "Together these used 2.9 vCPU-minutes."]}}